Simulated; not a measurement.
{"step": "Ni(tmeda)Cl2* + Al(N(CH3)2)2* → Ni(tmeda)Cl* + Al(N(CH3)2)2Cl*", "abbreviations": {"tmeda": "tetramethylethylenediamine, C6H16N2"}, "face": "NiAl(100)", "about": "Part of a network of reactions for the thermal atomic layer deposition of NiAl on itself. The slab was cut from the crystal at rev-vdW-DF2's lattice (a = 2.881 Å), and is 8.6 Å thick, with its lowest 57% of atoms held and Al outermost. In rev-vdW-DF2 its surface energy is 26% above that of the lowest face that was tried, (110), at chemical potentials midway between those of the film's equilibria with its two neighbouring solids. In rev-vdW-DF2's tests of this slab with Cl, CO and an adatom, a finer k-mesh than the energies' moved an energy of adsorption by up to 0.02 eV (1.4%), a wider cell (where the site was the same) by 0.007 eV (0.4%), and more held layers by 0.03 eV (1.9%), where the percentages are of those energies' mean size.", "method": "Plane-wave PAW DFT in our DFT code. rev-vdW-DF2 made the structures and vibrations, from starts that learned potentials proposed, and r²SCAN+rVV10, optB88-vdW and RPBE are single points on those structures. optB88-vdW is close kin to rev-vdW-DF2, so their agreement shows little, and RPBE has no dispersion, so it binds large fragments too weakly. A star marks what is adsorbed. Each fragment is alone in its cell on a clean face, where a film that grows is crowded and rough. Energies are electronic, with no zero-point energy unless they say so. The slab is Al72Ni54, with its lowest 72 atoms held, in a cell of 1.49 nm² by 30 Å, with a dipole correction. Its k-mesh is 2×2 shifted for structures and 3×3 shifted for energies, which are extrapolated from a Gaussian smearing of 0.2 eV. Each energy had a search for lower electronic states. rev-vdW-DF2's also tested for a magnet, and the other methods have spin only where it found one. Wavenumbers are with the slab held still, so by the reduced mass the stretch of a bond to one of its atoms is too low, by up to about half where that atom is much the lighter. Reactants and products are each at their lowest found, and apart, from runs that aren't among those timed here. For a metal complex that any cycle doses, a whole silane, H2, O2, O3 and N2O, that is only among the forms in which it lands from the gas. Atoms count as bonded within 1.22 times the sum of their covalent radii plus 0.1 Å, and hollows of different stacking aren't told apart.", "search": "The learned potential PET-MAD began 36 scans and 80 guesses with the bonds half made, and refined the lowest, which it also tried at 24 other places. Another learned potential climbed from 32 copies of the lowest tops. A second search began from a low pose of Ni(tmeda)Cl2* that DFT had relaxed. DFT tried 3 of the lowest paths, and a lower one may exist. Moves between sites and conformers are taken to be faster than the step. One calculator jumped between all these structures, which is the likely cause of any warning on its trajectory's energy.", "known_errors": ["Against 15 barriers of small molecules on Ru, Rh, Ir and NiAl, derived from measurements (three are those of functionals that match molecular beams, one of them RPBE), the mean absolute error was 0.41 eV (46% of the mean size) in rev-vdW-DF2, 0.50 (55%) in r²SCAN+rVV10, 0.35 (39%) in optB88-vdW and 0.16 (18%) in RPBE. On average rev-vdW-DF2 put the 7 from the gas 0.56 eV (77%) too low, the 5 splittings on the surface 0.29 eV (31%) too low and the 3 recombinations 0.28 eV (22%) too high. In rev-vdW-DF2, 29 differences between them of over 0.2 eV (0.87 on average) were 58% off, and 86% had the right sign. So rev-vdW-DF2 missed our pass mark (0.2 eV and 25%, with differences under 50% off and 85% right in sign). RPBE met it. Trends between faces are barely tested. No measured case had a halogen, a precursor or a large ligand, or was on Mo or a silicide.", "In all 26 whole reactions that were checked against tabulated enthalpies (of metal halides, carbonyls and RuO₄), all four methods put the way from the gaseous precursor to the film too far uphill, by a mean 1.6 to 1.9 eV a molecule (47% to 57% of the mean size). Their spread doesn't show this error, and how it's shared among the steps is unknown.", "A random 162 steps were searched again on PET-MAD alone, about three times as hard and from another seed. In rev-vdW-DF2 its top was over 0.1 eV lower (about 14% of a typical barrier) in 24, and that much higher in 11. Only 10 of the lower ones were converged saddles that lead to the products, and those were at most 0.5 eV lower.", "As a test of the program alone, VASP made r²SCAN+rVV10 single points on the same structures for 1099 steps of smaller fragments without spin. Its barriers differed from our DFT code's by a mean 0.004 eV (0.6% of their mean size), and by at most 0.03."], "outcome": "The top is a saddle that was converged on DFT's forces, with a negative curvature along its mode. DFT relaxations from its two sides gave the structures before and after it. Those could stop at 0.05 eV/Å, so either may be a shelf and no true minimum.", "top_above_the_reactants_eV": {"rev-vdW-DF2": 0.89, "r²SCAN+rVV10": 1.02, "optB88-vdW": 0.76, "RPBE": 0.94, "range": "0.26 eV, 29% of their mean size (0.26 eV without RPBE)"}, "reaction_energy_eV": {"rev-vdW-DF2": -0.49, "r²SCAN+rVV10": -0.44, "optB88-vdW": -0.57, "RPBE": -0.53, "range": "0.13 eV, 26% of their mean size (0.13 eV without RPBE)", "signs": "agree"}, "rates": {"about": "By transition-state theory, at kT/h over the highest in free energy of the top and the two sides, with no tunnelling, diffusion or count of equivalent paths. Where two fragments meet, a constant is per site, and is to be multiplied by both coverages. The adsorbate's atoms vibrate harmonically on a rigid slab, with imaginary modes and those under 50 cm⁻¹ raised to that, which understates the entropy of what is loosely bound.", "°C": [200, 300, 400], "forward": {"rev-vdW-DF2_zero_point_change_to_the_top_eV": -0.03, "rev-vdW-DF2_prefactor_over_the_top_at_300_°C_per_s": "3.7e+13", "log10_rate_constant_per_s": {"rev-vdW-DF2": [4.4, 6.0, 7.2], "r²SCAN+rVV10": [3.0, 4.9, 6.2], "optB88-vdW": [5.7, 7.1, 8.1], "RPBE": [3.8, 5.5, 6.7], "range": [2.7, 2.2, 1.9], "range_without_RPBE": [2.7, 2.2, 1.9]}}, "backward": {"rev-vdW-DF2_zero_point_change_to_the_top_eV": -0.05, "rev-vdW-DF2_prefactor_over_the_top_at_300_°C_per_s": "7.1e+13", "log10_rate_constant_per_s": {"rev-vdW-DF2": [-0.3, 2.2, 4.0], "r²SCAN+rVV10": [-1.1, 1.5, 3.4], "optB88-vdW": [0.2, 2.6, 4.4], "RPBE": [-1.4, 1.4, 3.3], "range": [1.6, 1.2, 1.1], "range_without_RPBE": [1.3, 1.1, 1.0]}}}, "in_rev-vdW-DF2": {"apart": {"Ni(tmeda)Cl2*": "Ni to 4 Al; N to 1 Al; Cl to 1 Al (×2)", "Al(N(CH3)2)2*": "Al to 4 Al and 1 Ni; N to 1 Al (×2)", "Al(N(CH3)2)2Cl*": "Al to 3 Al; N to 1 Al (×2)", "Ni(tmeda)Cl*": "Ni to 4 Al and 1 Ni; N to 1 Al; Cl to 1 Al"}, "along_the_path": {"before": {"eV_against_the_top_on_the_structures_mesh": -0.17, "parting_Ni1–Cl27_Å": 2.35, "forming_Cl27–Al28_Å": 4.22, "bonded": "Ni to 4 Al; N to 1 Al (×2); Cl to 1 Al (×2); Al to 4 Al"}, "top": {"eV_against_the_top_on_the_structures_mesh": 0.0, "parting_Ni1–Cl27_Å": 2.46, "forming_Cl27–Al28_Å": 3.06, "bonded": "Ni to 4 Al; N to 1 Al (×2); Cl to 1 Al (×2); Al to 2 Al"}, "after": {"eV_against_the_top_on_the_structures_mesh": -0.17, "parting_Ni1–Cl27_Å": 2.98, "forming_Cl27–Al28_Å": 2.3, "bonded": "Ni to 4 Al and 1 Ni; N to 1 Al (×2); Cl to 1 Al (×2); Al to 2 Al"}}, "at_the_top": {"bonds_to_the_slab_Å": {"Ni1–Al(s)": [2.4, 2.41, 2.62, 2.65], "N17–Al(s)": [2.25], "Cl26–Al(s)": [2.25], "Cl27–Al(s)": [2.31], "Al28–Al(s)": [2.48, 3.04], "N33–Al(s)": [2.07]}, "own_bonds_Å": {"Ni1–N6": 2.19, "C2–N6": 1.48, "N6–C7": 1.48, "N6–C11": 1.48, "C11–C14": 1.52, "C14–N17": 1.5, "N17–C18": 1.49, "N17–C22": 1.49, "Ni1–Cl27": 2.46, "Al28–N33": 1.98, "C29–N33": 1.48, "N33–C34": 1.49, "Al28–N42": 1.8, "C38–N42": 1.45, "N42–C43": 1.45}, "bader_charge_e": -3.11, "bader_charges_e": {"Ni1": -0.68, "C2": 0.3, "N6": -0.92, "C7": 0.3, "C11": 0.3, "C14": 0.27, "N17": -1.09, "C18": 0.26, "C22": 0.27, "Cl26": -0.81, "Cl27": -0.8, "Al28": 1.06, "C29": 0.29, "N33": -1.49, "C34": 0.28, "C38": 0.34, "N42": -1.41, "C43": 0.37}, "work_function_eV": {"clean": 4.24, "with_it": 2.99}, "largest_move_of_a_slab_atom_Å": 0.21, "wavenumbers_cm-1": "52i 43 53 61 65 72 73 78 89 99 110 125 127 135 145 150 156 163 171 179 197 199 204 215 218 222 224 230 241 250 256 269 271 289 294 300 307 316 342 349 351 359 385 443 453 457 475 501 513 522 633 786 806 844 891 957 968 980 990 1002 1010 1054 1058 1062 1074 1077 1082 1086 1092 1116 1122 1130 1141 1159 1170 1174 1197 1207 1220 1253 1262 1289 1336 1370 1377 1381 1389 1391 1402 1404 1405 1411 1413 1414 1417 1419 1420 1423 1424 1426 1432 1433 1435 1440 1443 1446 1446 1449 1462 1465 2827 2836 2850 2854 2865 2876 2882 2884 2886 2888 2890 2901 2910 2934 2947 2950 2955 2957 2972 2974 2979 3000 3002 3014 3018 3025 3055 3075", "structure_Å": "Ni1 0.00 0.00 1.48; C2 0.96 -0.16 4.44; H3 1.73 -0.86 4.10; H4 1.29 0.34 5.37; H5 0.05 -0.74 4.65; N6 0.65 0.84 3.40; C7 -0.47 1.67 3.91; H8 -1.30 1.03 4.21; H9 -0.83 2.34 3.11; H10 -0.14 2.27 4.78; C11 1.81 1.75 3.19; H12 1.88 2.43 4.06; H13 1.60 2.35 2.29; C14 3.12 1.01 3.02; H15 3.00 0.11 2.39; H16 3.49 0.67 4.01; N17 4.20 1.84 2.40; C18 5.48 1.18 2.76; H19 5.61 1.18 3.86; H20 5.47 0.13 2.41; H21 6.32 1.71 2.29; C22 4.24 3.20 3.00; H23 5.14 3.72 2.63; H24 4.29 3.13 4.10; H25 3.37 3.79 2.69; Cl26 -2.55 -0.12 2.28; Cl27 0.05 -2.31 2.33; Al28 1.61 -4.94 2.26; C29 0.11 -7.31 2.87; H30 -0.75 -7.97 2.63; H31 1.03 -7.81 2.52; H32 0.17 -7.18 3.96; N33 -0.05 -6.01 2.18; C34 -1.26 -5.39 2.76; H35 -1.13 -5.21 3.85; H36 -1.47 -4.42 2.30; H37 -2.14 -6.05 2.62; C38 3.67 -4.28 4.04; H39 3.66 -3.32 4.59; H40 4.12 -4.10 3.05; H41 4.35 -4.97 4.59; N42 2.34 -4.85 3.91; C43 1.72 -5.07 5.20; H44 1.68 -4.13 5.80; H45 0.69 -5.43 5.10; H46 2.28 -5.81 5.81; Al(s) -0.10 1.91 0.02; Al(s) 1.87 -0.14 -0.01; Al(s) -2.20 -0.12 0.06; Al(s) -0.14 -2.21 0.03; Al(s) 3.98 1.95 0.16; Al(s) 1.97 -4.16 -0.06; Al(s) -0.13 -6.20 0.12"}}, "notes": ["Whatever has over nine atoms other than H is in a wider cell than the rest. Each energy is taken against its own cell's clean slab."], "run_times": ["a search for a fragment's poses with the learned potential PET-MAD (153 atoms): 1,703 s on 16 vCPUs (AMD EPYC).", "a search for a step's saddles with the learned potential PET-MAD, 2 runs (172 atoms): 5,243 to 10,322 s each on 16 vCPUs (AMD EPYC, Intel Xeon).", "rev-vdW-DF2 search for a saddle and its ends in our DFT code, with the learned potential PET-MAD choosing the steps, 3 runs (172 atoms): 911 to 4,424 s each on 16 vCPUs (AMD EPYC).", "rev-vdW-DF2 relaxation of a slab in our DFT code (126 atoms): 69 s on 16 vCPUs (Intel Xeon).", "rev-vdW-DF2 single point on a slab in our DFT code, with a search for lower electronic states, 2 runs (126 atoms): 56 to 1,028 s each on 16 vCPUs (Intel Xeon).", "r²SCAN+rVV10 single point on a slab in our DFT code, with a search for lower electronic states, 2 runs (126 to 172 atoms): 351 to 518 s each on 16 vCPUs (AMD EPYC, Intel Xeon).", "optB88-vdW single point on a slab in our DFT code, with a search for lower electronic states, 2 runs (126 to 172 atoms): 141 to 435 s each on 16 vCPUs (Intel Xeon).", "RPBE single point on a slab in our DFT code, with a search for lower electronic states, 2 runs (126 to 172 atoms): 76 to 84 s each on 16 vCPUs (AMD EPYC).", "searches for saddles and their ends with a learned potential, and not DFT (172 atoms): 45 s on one shared H100.", "rev-vdW-DF2 relaxation of a held top in our DFT code, with the learned potential PET-MAD choosing the steps (172 atoms): 280 s on 16 vCPUs (AMD EPYC).", "a run of our DFT code that needed more memory (172 atoms): 803 s on 16 vCPUs (AMD EPYC).", "rev-vdW-DF2 single point on a slab in our DFT code, with a search for lower electronic states (172 atoms): 540 s on 32 vCPUs (AMD EPYC).", "rev-vdW-DF2 force constants of an adsorbate by finite differences in our DFT code, 8 runs (172 atoms): 814 to 1,883 s each on 16 vCPUs (AMD EPYC, Intel Xeon)."]}